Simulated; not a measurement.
{"formula": "MnOF", "space_group": "C2/m", "property": "infrared spectrum", "method": {"name": "r²SCAN+U (U = 1.7 eV on Mn), from the harmonic vibrations at Γ and the Born charges, with those charges from Berry phases, and with the electronic permittivity in HSE06", "program": "dft", "known_error": "In our tests of r²SCAN on 200 measured infrared and Raman lines of 41 crystals, half of the frequencies were within 1.6% and nine in ten within 7%, soft ones worst, but no intensity was compared with a measurement; none of those tests was on a magnet."}, "notes": ["In our tests HSE06's electronic permittivity was 5% below the measured one in MnO, and 7 to 25% below PBEsol+U's in four oxides.", "By symmetry, the optical modes are 3Ag + 3Bg, seen in Raman spectra alone; and 3Au + 6Bu, seen in infrared spectra alone.", "Only a few kinds of bond are examined in naming a mode's motion, so it may also stretch others.", "The magnetic order has less symmetry than the atoms, and the modes are averaged over its domains, so any splitting that it causes is left out.", "The lines are at their harmonic, transverse frequencies. Stability away from Γ wasn't calculated. Intensities are areas, averaged over directions and for a mole of the formula as it's written. A relative one has the largest as 100, and is null where symmetry forbids the line. Brackets give the direction of the field that is absorbed. Only the main shares of the kinetic energy are given.", "The remaining notes are on the crystal's structure and ground state.", "In our tests on oxides, the gap in r²SCAN with a U missed measured ones by 0.5 eV on average, and was about as often too wide as too narrow.", "r²SCAN+U can choose the wrong magnetic order, or give one to a crystal that really has none.", "With a U, an order of the d orbitals can distort a crystal far more than it really does."], "caution": "The crystal's structure or ground state is in some doubt; see the notes after the results.", "structure": {"cell": {"a": 7.291, "b": 6.154, "c": 2.985, "beta": 92.3}, "sites": [["Mn", "2a", 0, 0, 0], ["Mn", "2d", 0, 0.5, 0.5], ["O", "4g", 0, 0.3028, 0], ["F", "4i", 0.1884, 0, 0.4759]], "relaxed_in": "r²SCAN+U (U = 1.7 eV on Mn)", "starting_structure": "a calculated one from the Materials Project"}, "values": {"infrared_active_lines": 9, "strongest_line_cm-1": 643, "its_intensity_km_per_mol": 944, "total_intensity_km_per_mol": 2007, "highest_polar_longitudinal_frequency_cm-1": 839, "lines": [{"frequency_cm-1": 82, "symmetry": "Bg", "relative_intensity": null, "raman_active": true, "kinetic_energy": "F 53%, O 47%"}, {"frequency_cm-1": 183, "symmetry": "Bu (⊥ b)", "relative_intensity": 1, "raman_active": false, "kinetic_energy": "Mn 77%, F 15%"}, {"frequency_cm-1": 198, "symmetry": "Bu (⊥ b)", "relative_intensity": 11, "raman_active": false, "kinetic_energy": "Mn 73%, F 25%", "motion": "stretches Mn–F"}, {"frequency_cm-1": 208, "symmetry": "Ag", "relative_intensity": null, "raman_active": true, "kinetic_energy": "F 100%", "motion": "stretches Mn–F"}, {"frequency_cm-1": 238, "symmetry": "Au (∥ b)", "relative_intensity": 5, "raman_active": false, "kinetic_energy": "F 76%, Mn 22%"}, {"frequency_cm-1": 284, "symmetry": "Bu (⊥ b)", "relative_intensity": 13, "raman_active": false, "kinetic_energy": "O 55%, Mn 35%"}, {"frequency_cm-1": 312, "symmetry": "Bg", "relative_intensity": null, "raman_active": true, "kinetic_energy": "O 53%, F 47%"}, {"frequency_cm-1": 329, "symmetry": "Bu (⊥ b)", "relative_intensity": 8, "raman_active": false, "kinetic_energy": "F 50%, Mn 27%, O 24%", "motion": "stretches Mn–F"}, {"frequency_cm-1": 393, "symmetry": "Ag", "relative_intensity": null, "raman_active": true, "kinetic_energy": "F 98%", "motion": "stretches Mn–F"}, {"frequency_cm-1": 419, "symmetry": "Au (∥ b)", "relative_intensity": 8, "raman_active": false, "kinetic_energy": "Mn 98%"}, {"frequency_cm-1": 454, "symmetry": "Bg", "relative_intensity": null, "raman_active": true, "kinetic_energy": "O 99%", "motion": "stretches Mn–O"}, {"frequency_cm-1": 474, "symmetry": "Bu (⊥ b)", "relative_intensity": 16, "raman_active": false, "kinetic_energy": "F 57%, Mn 41%", "motion": "stretches Mn–F"}, {"frequency_cm-1": 552, "symmetry": "Bu (⊥ b)", "relative_intensity": 50, "raman_active": false, "kinetic_energy": "O 74%, Mn 25%", "motion": "stretches Mn–O"}, {"frequency_cm-1": 643, "symmetry": "Au (∥ b)", "relative_intensity": 100, "raman_active": false, "kinetic_energy": "O 80%, Mn 20%", "motion": "stretches Mn–O"}, {"frequency_cm-1": 757, "symmetry": "Ag", "relative_intensity": null, "raman_active": true, "kinetic_energy": "O 98%", "motion": "stretches Mn–O"}]}, "ground_state": {"method": "r²SCAN+U", "program": "dft", "energy_above_hull_meV_per_atom": 11, "magnetic_order": "antiferromagnetic", "kind_of_order_is_decided_in_this_method": false}, "notes_on_the_results": {"notes": ["The Born charges, as means over directions and each element's atoms, are 3.40 for Mn, −2.16 for O and −1.24 for F. A line's dipole needn't follow from the mean Born charges, since their principal values run from 2.35 to 5.31 for Mn, from −3.44 to −0.83 for O and from −1.71 to −0.64 for F.", "The remaining notes are on the crystal's structure and ground state.", "The crystal's relaxation began in space group Cmmm with 6 atoms in the primitive cell, and didn't keep that symmetry.", "The magnetic order is undecided, since the lowest states are too close to rank with confidence.", "In rougher runs, whose k-points may differ, another magnetic order lies only 1.2 meV per Mn above the one that is given, and has a gap in r²SCAN+U that is about 0.3 eV wider."]}, "run_times": {"this_property": ["r²SCAN+U finite-difference Γ-point phonons with their ground state (12 atoms, 120 k-points, spin-polarised): 2.0 min on 16 vCPUs (AMD EPYC).", "r²SCAN+U single point with Berry-phase polarisation, 19 runs (12 atoms, 180 k-points, spin-polarised): 10 to 22 s each on 16 vCPUs, summing to 5.3 min.", "HSE06 single point (12 atoms, 36 k-points, spin-polarised): 1.7 min on 16 vCPUs (AMD EPYC).", "HSE06 DFPT permittivity and Born charges with their ground state (12 atoms, 36 k-points, further k-points of its own for the field's response, spin-polarised): 3.7 min on 16 vCPUs (AMD EPYC).", "Together these used 3.4 vCPU-hours."]}}